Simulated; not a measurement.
{"formula": "C12H12Br2N2Zn", "space_group": "P-1", "property": "band gap under pressure", "method": {"name": "r²SCAN+rVV10, from cells of slightly less and more volume with the shape and atoms relaxed, at 0 K", "program": "dft", "known_error": "In our tests of r²SCAN on nine mostly stiff crystals without moments, the gap's dE/d ln V was on average 1.0 eV from the measured one and its dE/dP 7 meV per GPa, though a soft crystal's error per GPa can be many times that."}, "notes": ["Its molecules, chains or layers are only weakly bound to one another, so the modulus, and any slope per GPa, is rough.", "The remaining notes are on the crystal's structure and ground state.", "The gap in r²SCAN+rVV10 is typically 20 to 30% too narrow, by our tests."], "caution": "Some of these results are doubtful; see the notes after them.", "structure": {"cell": {"a": 5.506, "b": 8.812, "c": 13.839, "alpha": 89.63, "beta": 97.52, "gamma": 94.5}, "sites": [["N", "2i", 0.1389, 0.3176, 0.1668], ["N", "2i", 0.2352, 0.6161, 0.3183], ["H", "2i", -0.0036, 0.461, 0.3784], ["H", "2i", -0.0004, 0.79, 0.7172], ["H", "2i", 0.0643, 0.7341, 0.0705], ["H", "2i", 0.1406, 0.9425, 0.5937], ["H", "2i", 0.2089, 0.3442, 0.5414], ["H", "2i", 0.251, 0.4148, 0.0421], ["H", "2i", 0.2607, 0.079, 0.5155], ["H", "2i", 0.2761, 0.9961, 0.3421], ["H", "2i", 0.3242, 0.9475, 0.8183], ["H", "2i", 0.3183, 0.0049, 0.0747], ["H", "2i", 0.4576, 0.7853, 0.2638], ["H", "2i", 0.5183, 0.8614, 0.068], ["Zn", "2i", 0.3924, 0.4498, 0.2549], ["C", "2i", 0.0199, 0.7818, 0.796], ["C", "2i", 0.0161, 0.8432, 0.4069], ["C", "2i", 0.0611, 0.3098, 0.5836], ["C", "2i", 0.053, 0.5808, 0.3717], ["C", "2i", 0.0566, 0.7511, 0.9925], ["C", "2i", 0.0921, 0.034, 0.5427], ["C", "2i", 0.1195, 0.3329, 0.0695], ["C", "2i", 0.2015, 0.8699, 0.8536], ["C", "2i", 0.2061, 0.8788, 0.3508], ["C", "2i", 0.2231, 0.8557, 0.9547], ["C", "2i", 0.3096, 0.7633, 0.3079], ["C", "2i", 0.4141, 0.9444, 0.0238], ["Br", "2i", 0.3413, 0.4258, 0.8462], ["Br", "2i", 0.4722, 0.7116, 0.614]], "relaxed_in": "r²SCAN+rVV10", "starting_structure": "a measured one from the Crystallography Open Database"}, "values": {"gap_slope_with_pressure_meV_per_GPa": -59.0, "gap_slope_with_log_volume_eV": 0.81, "least_direct_gap_slope_with_log_volume_eV": 0.72, "hydrostatic_bulk_modulus_GPa": 13.7}, "ground_state": {"method": "r²SCAN+rVV10", "program": "dft", "energy_above_hull_meV_per_atom": 161, "band_gap_eV": 3.75, "magnetic_order": "none"}, "notes_on_the_results": {"notes": ["With 2% less and more volume (steps of 0.02 in ln V), and the shape and atoms relaxed, the pressure changes by +0.30 and −0.25 GPa, which is a bulk modulus of 13.7 GPa. Each 1% of volume changes a by 0.36%, b by 0.12% and c by 0.50%, and the angles too.", "The r²SCAN+rVV10 gap changes by −18 meV when squeezed and by +15 meV when stretched, so dE/d ln V is 0.81 eV and dE/dP is −59.0 meV per GPa.", "The least direct gap changes by −16 meV when squeezed and by +13 meV when stretched, so its dE/d ln V is 0.72 eV and its dE/dP is −52.5 meV per GPa.", "A slope of under 1 eV in the volume is within the method's error, so even its sign is unsure."]}, "run_times": {"this_property": ["r²SCAN+rVV10 relaxation in a fixed cell, 11 runs (58 atoms, 60 k-points): from 19 s (1 step) to 90 s (9 steps) on 16 vCPUs (AMD EPYC), summing to 11 min.", "r²SCAN+rVV10 single point with band energies, 3 runs (58 atoms, 16 k-points): from 16 s (bands at 36 k-points) to 20 s (bands at 45 k-points) on 16 vCPUs (AMD EPYC), summing to 53 s.", "Together these used 3.2 vCPU-hours."]}}